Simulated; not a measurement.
{"formula": "Sr10CuRu4O20", "space_group": "I4/m", "property": "effective masses", "method": {"name": "r²SCAN without spin–orbit coupling or phonons, as the bare bands' conductivity masses, averaged over each edge's carriers at 300 K", "program": "The DFT code and BoltzTraP2 26.3.1"}, "notes": ["A carrier's mass is the harmonic mean over directions.", "The distance to the next band is the least at one k-point, among the states within 0.1 eV of the edge.", "The masses are averaged over magnetic domains.", "A density-of-states mass is that of one band with both spins which would hold as many carriers.", "The moments are held in their order, which a real crystal may have lost at 300 K. Another order, even of nearly the same energy, can halve or double a heavy mass.", "Values are capped at 50 mₑ. A heavier mass is only rough, and the interpolation's noise can make it far too light.", "The calculated cell is nearly 5 copies of a smaller one. That folds the bands, so the next band can be the same one, brought from another wavevector.", "The remaining notes are on the crystal's structure and ground state.", "r²SCAN can choose the wrong magnetic order, or give one to a crystal that really has none."], "caution": "Some of these results are doubtful; see the notes after them.", "values": {"electron_mass_mₑ": 4.9, "electron_masses_by_direction_mₑ": {"in the ab plane": 3.4, "along c": "over 50"}, "electron_density_of_states_mass_mₑ": 5.3, "effective_density_of_conduction_states_at_300_K_per_cm3": 3e+20, "distance_to_the_next_conduction_band_of_its_spin_eV": 0.09, "distance_to_the_conduction_bottom_of_the_other_spin_eV": 0.03, "hole_mass_mₑ": 8.3, "hole_masses_by_direction_mₑ": {"in the ab plane": 6.0, "along c": 34}, "hole_density_of_states_mass_mₑ": 9.5, "effective_density_of_valence_states_at_300_K_per_cm3": 7.4e+20, "distance_to_the_next_valence_band_of_its_spin_eV": 0.39, "distance_to_the_valence_top_of_the_other_spin_eV": 0.0}, "structure": {"cell": {"a": 8.726, "c": 12.615}, "sites": [["Sr", "4e", 0, 0, 0.3523], ["Sr", "16i", 0.0975, 0.2933, 0.1451], ["Cu", "2a", 0, 0, 0], ["Ru", "8h", 0.1998, 0.5993, 0], ["O", "4c", 0, 0.5, 0], ["O", "4e", 0, 0, 0.16], ["O", "8h", 0.1024, 0.7899, 0], ["O", "8h", 0.3005, 0.3987, 0], ["O", "16i", 0.0998, 0.297, 0.3387]], "relaxed_in": "r²SCAN", "starting_structure": "a calculated one from the Materials Project"}, "ground_state": {"method": "r²SCAN", "program": "dft", "energy_above_hull_meV_per_atom": 0, "magnetic_order": "ferrimagnetic", "kind_of_order_is_decided_in_this_method": false}, "notes_on_the_results": {"notes": ["Electrons: 3.37 mₑ in the ab plane and 56 along c, with a harmonic mean of 4.91. Their density-of-states mass, that of one band with both spins which would hold as many carriers as all their valleys do, is 5.29 mₑ. At the edge's own wavevector, the next band of its spin lies 0.26 eV higher. Among the states within 0.1 eV of the edge, that vertical distance falls to about 0.09 eV. The other spin's edge lies about 0.03 eV higher.", "The gap of these bands, 0.37 eV, is well under HSE06's, 0.97, but HSE06 can overstate the gaps of such compounds, so either may be the nearer.", "The real crystal may be a metal, without these band edges.", "The remaining notes are on the crystal's structure and ground state.", "The magnetic order is undecided, since the runs disagree on how the lowest states rank.", "In its magnetic order, a distortion strains the crystal by up to 0.3% and shifts atoms by up to 0.02 Å, which is averaged out in the structure that is given.", "Without a U, the gap in r²SCAN of a compound with moments on an open d shell can be several times too narrow.", "The ground state leaves out spin–orbit coupling, which is strong on Ru, and can change or remove the moments, and with them the order and any gap."], "on_the_method": {"known_error": "We have no test on magnets or on bands as narrow as its electrons' and holes', whose masses depend strongly on the functional, and whose real carriers often hop as small polarons."}}, "run_times": {"this_property": ["r²SCAN single point with band energies, 6 runs (35 atoms, 72 k-points, spin-polarised): from 34 s (bands at 1 k-point) to 7.0 min (bands at 320 k-points) on 16 vCPUs (Intel Xeon), summing to 19 min.", "BoltzTraP2, band interpolation and Boltzmann transport (35 atoms, 12 bands, 483 irreducible k-points): 5 s on 4 vCPUs (AMD EPYC).", "Together these used 5.0 vCPU-hours."]}}